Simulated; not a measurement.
{"formula": "TaNi3Pt4", "space_group": "I4/mmm", "property": "Bader charges", "method": {"name": "r²SCAN, with Bader's analysis of the density", "program": "our DFT code", "known_error": "In our tests on over 100 crystals, our DFT code's and VASP's mean charges of an element differed by 0.01 e in the median, and by about 0.3 e at most, in perchlorates, where our DFT code's match a calculation with all the electrons."}, "notes": ["Sites are numbered by element in the order of the structure's list, and are given only where an element's atoms differ by 0.05 e or more.", "A Bader charge is not an oxidation state: in a salt it's usually smaller, and in an alloy it also counts how the atoms share the space.", "Our own script averages the atoms' charges, and gives any maximum of the density on a bond between two like atoms of a non-metal or metalloid to those atoms.", "Electrons between the atoms, as in an electride, count as an atom's unless the density has a maximum there.", "The values leave out spin–orbit coupling.", "The remaining notes are on the crystal's structure and ground state.", "r²SCAN can give a metal moments that are too large, or that the real one lacks, and can choose the wrong order."], "caution": "The crystal's structure or ground state is in some doubt; see the notes after the results.", "structure": {"cell": {"a": 3.867, "c": 14.806}, "sites": [["Ta", "2a", 0, 0, 0], ["Ni", "2b", 0, 0, 0.5], ["Ni", "4e", 0, 0, 0.2535], ["Pt", "8g", 0, 0.5, 0.1267]], "relaxed_in": "r²SCAN", "starting_structure": "a calculated one from the Alexandria database"}, "values": {"mean_charges_e": {"Ta": 1.8, "Ni": 0.26, "Pt": -0.64}, "charges_of_unlike_sites_e": {"Ni1": 0.07, "Ni2": 0.35}, "mean_basin_volumes_Å3": {"Ta": 11.5, "Ni": 10.5, "Pt": 16.9}}, "ground_state": {"method": "r²SCAN", "program": "our DFT code", "energy_above_hull_meV_per_atom": 29, "magnetic_order": "antiferromagnetic", "kind_of_order_is_decided_in_this_method": false}, "notes_on_the_results": {"notes": ["The remaining notes are on the crystal's structure and ground state.", "The magnetic order is undecided, since the lowest states are too close to rank with confidence.", "In its magnetic order, a distortion strains the crystal by up to 0.3%, which is averaged out in the structure that is given."]}, "run_times": {"this_property": ["Our DFT code, r²SCAN single point with Bader charges (16 atoms, 400 k-points, spin-polarised): 53 s on 16 vCPUs (AMD EPYC)."]}}